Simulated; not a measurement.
{"formula": "RhPd2Pt", "space_group": "P4/mmm", "property": "relaxed structure and formation energy", "method": {"name": "r²SCAN", "program": "dft", "known_error": "On alloys and other crystals with few anions or none in our tests, it missed measured formation enthalpies by 0.05 eV per atom and volumes by 1.5% on average. Its competing phases and elements may have used any of our builds. Put on one zero, their energies agreed within 0.13 meV per atom in nine of ten, but about one magnetic run in fifty ended in another state."}, "notes": ["A learned potential took the relaxation's first steps, and DFT finished it. No distortion of lower symmetry was looked for, except any that an order of spins or orbitals brings, so the crystal may be unstable against one.", "The values with spin–orbit coupling rest on a further run, with no atom moved and the spins started along c. All the others leave it out.", "The hull is built from a list of measured and predicted phases of these elements, in the same method. Most of those were relaxed by a learned potential and then loosely by DFT, which in a few left the potential's cell as it was.", "In our tests the cohesive energies of 22 transition metals missed by 0.4 eV per atom on average, and a compound carries its elements' errors in proportion.", "The states at the Fermi level are averaged over about 0.1 eV.", "The formation energy is relative to fcc Rh, fcc Pd (ferromagnetic in r²SCAN, unlike the real metal; the moments lower that metal by about 10 meV per Pd atom) and fcc Pt.", "Our list of phases has no other structure of this formula, so none was compared.", "The magnetic orders were compared without spin–orbit coupling, which is strong on Rh, and can change which is lowest.", "r²SCAN can give a metal moments that are too large, or that the real one lacks, and can choose the wrong order."], "structure": {"cell": {"a": 2.737, "c": 7.918}, "sites": [["Rh", "1a", 0, 0, 0], ["Pd", "2h", 0.5, 0.5, 0.2437], ["Pt", "1b", 0, 0, 0.5]], "relaxed_in": "r²SCAN", "before_relaxation": {"source": "a calculated one from the Alexandria database", "space_group": "P4/mmm", "cell": {"a": 2.774, "c": 7.843}, "sites": [["Rh", "1a", 0, 0, 0], ["Pd", "2h", 0.5, 0.5, 0.2436], ["Pt", "1b", 0, 0, 0.5]]}}, "values": {"formation_energy_eV_per_atom": 0.023, "energy_above_hull_meV_per_atom": 48, "cohesive_energy_eV_per_atom": 4.81, "band_gap_eV": 0.0, "states_at_fermi_level_per_eV_per_atom": 1.1, "unenhanced_sommerfeld_coefficient_mJ_per_K2_per_mol_of_atoms": 2.59, "density_g_per_cm3": 14.3, "volume_Å3_per_atom": 14.82, "magnetic_order": "ferromagnetic", "kind_of_order_is_decided_in_this_method": true, "net_moment_μB_per_formula_unit": 2.29, "formation_energy_with_spin_orbit_eV_per_atom": 0.024, "band_gap_with_spin_orbit_eV": 0.0, "states_at_fermi_level_with_spin_orbit_per_eV_per_atom": 1.18, "dimensions_of_bonding": 3, "is_polar": false, "nearest_neighbours_Å": {"Rh–Pd": 2.73, "Pt–Pt": 2.74}, "neighbours": {"Rh": "8 Pd at 2.73 Å and 4 Rh at 2.74 Å [cuboctahedron]", "Pd": "4 Rh at 2.73 Å, 4 Pd at 2.74 Å and 4 Pt at 2.80 Å [cuboctahedron]", "Pt": "4 Pt at 2.74 Å and 8 Pd at 2.80 Å [cuboctahedron]"}, "shortest_distances_of_other_pairs_Å": {"Rh–Pt": 3.96}, "lowest_mixture_of_other_formulas": [{"formula": "Pd3Pt", "space_group": "Cmmm", "share_of_atoms": 0.667, "formation_energy_eV_per_atom": -0.026, "structure_is_by_analogy": true}, {"formula": "Rh3Pt", "space_group": "I4/mmm", "share_of_atoms": 0.333, "formation_energy_eV_per_atom": -0.023, "structure_is_from": "the Materials Project"}], "energy_above_that_mixture_meV_per_atom": 48}, "run_times": {"relaxation_and_ground_state": ["The learned potential PET-MAD, first guess at the structure, which DFT may not use (4 atoms): 21 s on 4 vCPUs (Intel Xeon).", "r²SCAN single point, 11 runs: from 5 s (4 atoms, 726 k-points, light settings) to 26 s (8 atoms, 400 k-points, spin-polarised, light settings) on 4 vCPUs (Intel Xeon), summing to 2.0 min.", "r²SCAN single point, 4 runs (spin-polarised): from 13 s (8 atoms, 400 k-points, light settings) to 27 s (8 atoms, 1,734 k-points) on 16 vCPUs (Intel Xeon), summing to 79 s.", "r²SCAN relaxation (4 atoms, 600 k-points, spin-polarised, 5 steps): 21 s on 4 vCPUs (Intel Xeon).", "r²SCAN relaxation, 2 runs (spin-polarised): 14 s (4 atoms, 3,468 k-points, 6 steps) and 30 s (8 atoms, 1,734 k-points, 5 steps) on 16 vCPUs (Intel Xeon).", "r²SCAN single point, 5 runs (8 atoms, spin-polarised, light settings): from 2.2 min (400 k-points) to 3.5 min (384 k-points) on 4 vCPUs (Intel Xeon), summing to 14 min.", "r²SCAN single point (8 atoms, 384 k-points, spin-polarised, light settings): 29 s on 16 vCPUs (Intel Xeon).", "r²SCAN single point with band energies (4 atoms, 3,468 k-points, bands at 328 k-points, spin-polarised): 13 s on 16 vCPUs (Intel Xeon).", "r²SCAN single point with density of states (4 atoms, 2,250 k-points, spin-polarised): 42 s on 4 vCPUs (Intel Xeon).", "r²SCAN+SOC single point with density of states (4 atoms, 2,250 k-points): 36 s on 16 vCPUs (Intel Xeon).", "Together these used 2.0 vCPU-hours."]}}